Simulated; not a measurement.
{"formula": "CaNi6Al12", "space_group": "R-3m", "property": "optical response and colour of a metal", "method": {"name": "r²SCAN", "program": "dft", "known_error": "In our tests on 21 metals, its reflectance near 633 nm missed the measured one by 4 percentage points in the median, but by 19 to 28 in copper, TiN and AuAl₂, and in an earlier test by 38 in VN."}, "notes": ["The spectrum is that of independent particles, without local fields or spin–orbit coupling. The free electrons' damping isn't calculated, but taken as 0.1 eV. The transitions between bands are smeared by 0.1 eV, and their lifetimes, which would smooth peaks and dips, are left out.", "A reflectance is a flat surface's at normal incidence, and the colour is that of its mirror reflection in daylight. They and ε are means over polarisations. The film is free-standing and has that mean ε, and the sunlight is AM1.5G. The sphere is far smaller than the wavelength, and a value for a range is a mean over photon energy.", "The lowest plasmon is taken as the first energy at which ε₁ rises through zero with an ε₂ under 2, or under 5 if that zero is sharp. The strongest peak of energy loss can lie far higher. Over 8 eV ε₁ often grazes zero, so the plasmon can be many eV wide, and another zero could have counted. Its energy hasn't been tested against measurement."], "caution": "The crystal's structure or ground state is in some doubt; see the notes after the results.", "structure": {"cell": {"a": 10.92, "c": 8.291}, "sites": [["Ca", "3a", 0, 0, 0], ["Ni", "18h", 0.1406, 0.8594, 0.5864], ["Al", "18g", 0.3798, 0, 0.5], ["Al", "18h", 0.0876, 0.9124, 0.3293]], "relaxed_in": "r²SCAN", "starting_structure": "a calculated one from the Alexandria database"}, "values": {"unscreened_plasma_energy_of_free_electrons_eV": 1.81, "least_unscreened_plasma_energy_over_polarisations_eV": 1.71, "polarisation_of_plasmon_and_onset": "along c", "lowest_plasmon_eV": 16.48, "interband_onset_eV": null, "reflectance_percent": {"450 nm": 57, "550 nm": 60, "633 nm": 61, "650 nm": 61}, "permittivity_at_633_nm": {"ε1": -0.62, "ε2": 33}, "interband_ε2": {"0.5 eV": 64, "0.75 eV": 54, "1 eV": 41, "1.25 eV": 36, "1.5 eV": 40, "2 eV": 32, "3 eV": 18, "5 eV": 7.5}, "plasmonic_quality_−ε1/ε2_at_633_nm": 0.02, "colour_CIELAB": {"L*": 82, "a*": -1, "b*": 3, "C*": 3}, "sunlight_absorbed_by_an_opaque_piece_percent": 39, "daylight_through_a_10_nm_film_percent": 16, "width_of_hyperbolic_range_eV": 0.0, "absorption_of_a_small_sphere_in_water_um2_per_um3": {"400 to 700 nm": 12, "700 to 1350 nm": 3.5}, "mean_interband_ε2_from_800_to_2500_nm": 45}, "ground_state": {"method": "r²SCAN", "program": "dft", "energy_above_hull_meV_per_atom": 116, "magnetic_order": "none"}, "notes_on_the_results": {"notes": ["The free electrons' plasma energy is 1.81 eV (1.7 across c and 2.0 along c). The plasmon is given for light polarised along c, where the crystal conducts best. That polarisation's ε₁ first rises through zero at 0.15 eV, but with an ε₂ of 180 that is too damped to count as a plasmon. The lowest zero that is sharp, or has little loss, is the plasmon at 16.48 eV.", "For light polarised along c, the ε₂ of the transitions between bands is already over 1 at 0.3 eV, the lowest energy that is looked at, so no onset is given. A clear window, in which it stays under 1 just above the plasmon, is looked for only where the plasmon lies under 5 eV.", "At 633 nm, by axis, ε is −1.4 + 40i across c and 0.91 + 20i along c. Depending on the polarisation, it reflects 65% across c and 53% along c, a contrast of 11 points by the unrounded values.", "The absorption of a small sphere of it in water has no strong, clear peak between 0.5 and 5 eV, but rises to 66 μm² per μm³ by 5 eV. The sphere's plasmon needs ε₁ near −3.5 and a small ε₂.", "From 0.88 eV to 1.85 eV, ε₁ is negative for one polarisation and positive for another, and that is the widest of several such stretches. But to count as hyperbolic it has to be larger in size than ε₂ in both, and no such range is 0.05 eV wide. Within that stretch it comes nearest at 1.60 eV, where ε is 8.2 + 41i across c and −4.9 + 27i along c.", "The remaining notes are on the crystal's structure and ground state.", "The ground state's bands, in r²SCAN, touch or overlap only slightly, and that functional can close a real gap."]}, "run_times": {"this_property": ["r²SCAN single point with independent-particle optics (19 atoms, 208 k-points, 199 bands, k·p interpolation between the k-points): 4.5 min on 4 vCPUs (Intel Xeon)."]}}